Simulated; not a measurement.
{"film": "amorphous In–Ga–Zn oxide (In:Ga:Zn = 1:2:1)", "defect": "an oxygen vacancy", "method": "Plane-wave PAW DFT in VASP 6.6.1, with the potentials In_d, Ga_d_GW, Zn, O and H, at 450 eV, in a periodic amorphous cell of about 72 metal atoms, made self-consistent at the one k-point (¼, ¼, ¼). Each run begins with a rough one in PBEsol, which in a charged cell gives a BRMIX warning, as it starts from neutral atoms. Every run is a single point at a structure that r²SCAN relaxed in our DFT code, in a cell that a learned potential had quenched. A defect's structure is a minimum from a search about one site. It needn't be the lowest there, nor its charge the stable one. The cell has one defect for about 100 O, and a uniform background cancels any charge. Its O are matched to the perfect film's by the least movement, which also names any vacant site, and a distance from the defect is from the nearest of that site and its H. r²SCAN and LAK are meta-GGAs, and HSE06 is a screened hybrid. A shift is a core electron's binding energy, as XPS sees it, less its element's mean in the perfect cell. An initial-state shift has no hole, and is that of the depth of r²SCAN's 1s level, for the metals too. A shift with the hole comes from the cost in total energy of taking an electron from one atom's O 1s, In 3d, Ga 2p or Zn 2p shell and out of the cell, while the valence electrons relax, without spin, and the atoms and the other core electrons are held. That cost less the 1s level's depth is set against its mean over eight O, or two atoms of that metal, drawn at random from the perfect cell, and the difference is added to the initial-state shift. A defect's cell is aligned with the perfect one on the levels of the half of the atoms that lie furthest from the defect. The atoms described are any hydroxyl's O, the nearest metal to any H on metal and, where electrons are trapped, the nearby metal or pair of metals whose spheres gain most s electrons in r²SCAN. Beside an H, those must also match the metals that hold the electrons in our DFT code. If that leaves no O or no metal, the most changed one is added, which is that within 4 Å whose 1s level the defect moves most, up or down. In, Ga and Zn count as bonded to O within 2.65, 2.35 and 2.5 Å, and to H within 2.45, 2.2 and 2.25, and H to O within 1.3.", "film's_making": "The film is modelled by 8 cubic, periodic and stoichiometric cells of 171 atoms, with no surface and no hydrogen of their own. A learned potential cooled each from a melt, at 10 K/ps from 1,900 to 700 K, at no pressure. r²SCAN relaxed the cells to zero pressure, though a cube keeps a shear stress of about 1 GPa, and aged them: it put a vacancy (neutral, and +2) or a proton at each O, or a hydride beside each metal atom, relaxed, undid that and relaxed again, and kept any form that was over 0.04 eV lower with no O–O or metal–metal bond. A wider search can still find lower ones. A sputtered or ALD film isn't made so, and its structure may differ.", "known_errors": "An initial-state shift can have the wrong sign beside a defect: in our first 450 or so defects, r²SCAN's hole added 0.4 to 1.0 eV at a hydroxyl, and took 0.3 to 1.0 eV from a metal with trapped electrons, 0.2 ± 0.1 from a hydride's metal and 0.1 ± 0.2 from an O beside a vacancy. Beside a charged defect that was alone, with no free carriers, the shifts would be roughly 0.2 eV higher for each positive charge and lower for each negative one, which can be 100% of them, and that isn't added. The few drawn atoms leave the zero of the shifts with a hole unsure by about 0.04 eV, or 8% of a shift of 0.5 eV. In five defects' cells, a cutoff of 600 eV or four k-points moved r²SCAN's shifts by at most 0.01 eV, or 2% of their mean size. Between gases, such shifts were within about 5% of those of PySCF with all electrons, though each metal had only two or three gases. No larger cell was tried, and no second code has repeated a film.", "lab_check": "Against hydroxyls' measured O 1s shifts in eight crystalline hydroxides and oxyhydroxides, r²SCAN's were 14% (0.16 eV) off on average, mostly too small, which passes our bar of 25%. LAK's and HSE06's were 12% off. In amorphous InGaZnO₄, ZnGa₂O₄ and ZnAl₂O₄, seven separations of O 1s from a metal's line, less the same in that metal's own oxide, were 92% (0.23 eV) off in r²SCAN, which misses that bar, though the sources themselves scatter by 0.1 to 0.3 eV. The shifts of metal–metal bonds in GaSe and InSe had the right sign and were 33% too small, but are too few for a test. No shift at a vacancy or a hydride was checked.", "series": "XPS shifts: oxygen vacancies in amorphous In–Ga–Zn oxide (In:Ga:Zn = 1:2:1)", "cell": {"name": "cell 8, site 113", "atoms_with_no_defect": "In18 Ga36 Zn18 O99", "side_Å": 12.93, "film's_density_g/cm³": 5.66}, "charge": "+2", "metals_about_the_vacant_site_in_the_perfect_film": "Ga2Zn", "atoms_within_4_Å_of_the_defect_or_described_below,_by_their_numbers_in_this_cell,_xyz_in_Å": "the vacant site: 0.00 0.00 0.00; O 157: -0.95 -0.58 1.74; Zn 57: -1.20 -1.68 0.22; Ga 45: 0.66 0.23 2.19; O 143: 2.17 0.70 1.18; O 147: 1.02 2.36 -1.04; Ga 44: 2.80 -0.64 0.07; O 108: 2.23 -1.03 -1.60; Ga 30: -0.38 2.08 -2.19; O 77: -3.01 -0.84 0.30; O 131: -2.07 1.92 -1.44; O 138: 2.13 -2.11 1.04; O 92: 0.27 1.97 2.71; O 134: 0.09 0.87 -3.43; Ga 39: -2.88 -0.36 2.22; Zn 66: 1.74 -0.03 -3.21; O 122: -1.24 -3.41 -0.44; O 101: 1.49 -0.85 3.41; In 2: -3.63 1.09 -0.42", "about_this_form": ["The perfect film here is a lower form of the cell, to which the search for this defect led, though the drawn atoms are the first form's."], "atoms": [{"line": "O 1s of atom 92", "is": "the most changed O within 4 Å", "neighbours_(and_how_many_O_each_metal_has)": "Ga at 1.85 Å (4 O), Ga at 1.86 Å (4 O), Zn at 2.00 Å (4 O)", "from_the_defect_Å": 3.36, "in_the_perfect_film": "Ga at 1.90 Å (5 O), Ga at 1.92 Å (4 O), Zn at 2.08 Å (4 O), Zn at 2.31 Å (4 O)", "moved_from_there_Å": 0.26, "initial-state_shift_in_r²SCAN_eV": 0.02, "of_which_the_change_from_the_perfect_film_eV": -0.42, "shift_with_the_hole_eV": {"r²SCAN": 0.14, "LAK": 0.14, "HSE06": 0.15}}, {"line": "Zn 2p of atom 57", "is": "the most changed metal within 4 Å", "neighbours": "O at 1.85, 1.90 and 2.00 Å; nearest metal Zn at 2.82 Å", "from_the_defect_Å": 2.08, "in_the_perfect_film": "O at 1.87, 1.90, 2.04 and 2.16 Å; nearest metal Zn at 2.91 Å", "moved_from_there_Å": 0.19, "initial-state_shift_in_r²SCAN_eV": 0.91, "of_which_the_change_from_the_perfect_film_eV": 1.0, "shift_with_the_hole_eV": {"r²SCAN": 0.83, "LAK": 0.79, "HSE06": 0.88}}], "other_atoms_within_4_Å": {"columns": "the atom (and its neighbours), its distance from the defect in Å, its initial-state shift in r²SCAN, and the change in that from the perfect film, in eV", "rows": ["O 157 (Ga2Zn, was Ga2Zn2) 2.07 0.20 0.20", "Ga 45 (4 O, was 5 O) 2.30 -0.27 -0.33", "O 143 (InGa2) 2.57 -0.24 0.09", "O 147 (InGa2) 2.78 0.17 0.03", "Ga 44 (4 O) 2.87 -0.24 -0.19", "O 108 (Ga2Zn) 2.93 -0.45 -0.25", "Ga 30 (4 O) 3.04 0.40 0.37", "O 77 (In2GaZn) 3.14 -0.06 0.07", "O 131 (InGaZn) 3.17 0.33 -0.11", "O 138 (Ga3) 3.17 -0.24 -0.10", "O 134 (InGaZn) 3.54 0.33 0.07", "Ga 39 (5 O) 3.65 0.27 0.25", "Zn 66 (4 O) 3.65 -0.38 -0.20", "O 122 (In2Zn2) 3.66 -0.05 0.36", "O 101 (InGa2) 3.81 -0.48 -0.13", "In 2 (5 O) 3.82 0.11 0.00"]}, "initial-state_shifts_in_r²SCAN_of_the_cell's_98_O": {"mean_change_from_the_perfect_film_of_the_11_within_4_Å_eV": -0.02, "greatest_eV": {"here": 0.94, "at_the_same_sites_in_the_perfect_film": 0.82}, "number_over_+0.8_eV": {"here": 4, "at_the_same_sites_in_the_perfect_film": 2}}, "rough_addition_to_the_shifts_beside_the_defect_if_it_were_alone,_with_no_background_or_free_carriers,_as_a_point_charge_in_the_film's_calculated_static_permittivity_eV": 0.42, "mean_seconds_for_one_hole_on_16_vCPUs,_with_the_last_two_starting_from_r²SCAN's_orbitals": {"the start in PBEsol": 288, "r²SCAN": 528, "LAK": 584, "HSE06": 3023}, "run_times": ["r²SCAN ground state, with core levels and field gradients, in VASP, 2 runs (170 to 171 atoms): 557 to 610 s each on 16 vCPUs (Intel Xeon).", "single points with a core hole in r²SCAN, then LAK, then HSE06, in VASP, 2 runs (170 atoms): 3,894 to 4,956 s each on 16 vCPUs (AMD EPYC, Intel Xeon).", "LAK ground state, with core levels and field gradients, in VASP (170 atoms): 981 s on 16 vCPUs (AMD EPYC).", "HSE06 ground state, with core levels and field gradients, in VASP (170 atoms): 3,555 s on 16 vCPUs (AMD EPYC)."]}